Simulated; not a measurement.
{"formula": "Ca3Mg7Ag4", "space_group": "C2/m", "property": "electric field gradients and quadrupole couplings", "method": {"name": "r²SCAN", "program": "dft", "known_error": "In our tests on 74 crystals, 83 quadrupole couplings of various elements lay typically 10% from the measured ones, and within 25% four times in five, though small ones can be far off."}, "notes": ["The gradients are for atoms at rest. Vzz is the tensor's principal value of largest size. A coupling is the size of eQVzz/h, for the isotope's tabulated quadrupole moment Q (Stone, IAEA, INDC(NDS)-0833, 2021). A site's number counts its element's sites in the structure's order."], "caution": "Some of these results are doubtful; see the notes after them.", "values": {"sites": {"Ca1": {"Vzz_1e21_V_per_m2": -0.82, "asymmetry": 0.61, "isotope": "43Ca", "quadrupole_coupling_size_MHz": 0.811, "highest_NQR_line_MHz": 0.167}, "Ca2": {"Vzz_1e21_V_per_m2": 1.87, "asymmetry": 0.32, "isotope": "43Ca", "quadrupole_coupling_size_MHz": 1.85, "highest_NQR_line_MHz": 0.392}, "Mg1": {"Vzz_1e21_V_per_m2": -1.14, "asymmetry": 0.07, "Vzz_axis": "towards a neighbouring Ag", "isotope": "25Mg", "quadrupole_coupling_size_MHz": 5.49, "highest_NQR_line_MHz": 1.65}, "Mg2": {"Vzz_1e21_V_per_m2": 0.64, "asymmetry": 0.2, "Vzz_axis": "at 76° to its shortest bond (to Ag)", "isotope": "25Mg", "quadrupole_coupling_size_MHz": 3.08, "highest_NQR_line_MHz": 0.916}, "Mg3": {"Vzz_1e21_V_per_m2": -0.67, "asymmetry": 0.17, "Vzz_axis": "at 32° to its shortest bond (to Ag)", "isotope": "25Mg", "quadrupole_coupling_size_MHz": 3.24, "highest_NQR_line_MHz": 0.965}, "Mg4": {"Vzz_1e21_V_per_m2": -0.76, "asymmetry": 0.79, "Vzz_axis": "at 29° to its shortest bond (to Ag)", "isotope": "25Mg", "quadrupole_coupling_size_MHz": 3.64, "highest_NQR_line_MHz": 0.996}, "Ag1": {"Vzz_1e21_V_per_m2": 4.73, "asymmetry": 0.16}, "Ag2": {"Vzz_1e21_V_per_m2": -3.14, "asymmetry": 0.01}}}, "structure": {"cell": {"a": 16.885, "b": 4.487, "c": 10.653, "beta": 124.35}, "sites": [["Ca", "2a", 0, 0, 0], ["Ca", "4i", 0.3082, 0, 0.297], ["Mg", "2c", 0, 0, 0.5], ["Mg", "4i", 0.1652, 0, 0.4285], ["Mg", "4i", 0.3183, 0, 0.9825], ["Mg", "4i", 0.4888, 0, 0.7036], ["Ag", "4i", 0.1121, 0, 0.8237], ["Ag", "4i", 0.3364, 0, 0.7352]], "relaxed_in": "r²SCAN", "starting_structure": "a calculated one from the Alexandria database"}, "ground_state": {"method": "r²SCAN", "program": "dft", "energy_above_hull_meV_per_atom": 18, "magnetic_order": "none"}, "notes_on_the_results": {"notes": ["At Ca1, Ca2, Ag1 and Ag2, a coarser mesh of k-points may change the gradient by up to a quarter, or by 0.04 × 10²¹ V/m² where it is small."]}, "run_times": {"this_property": ["r²SCAN single point with electric field gradients, 2 runs (14 atoms): 18 s (288 k-points) and 28 s (576 k-points) on 16 vCPUs (AMD EPYC)."]}}